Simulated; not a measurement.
{"formula": "ScIrIn5", "space_group": "P4/mmm", "property": "Bader charges", "method": {"name": "r²SCAN, with Bader's analysis of the density", "program": "our DFT code", "known_error": "In our tests on over 100 crystals, our DFT code's and VASP's mean charges of an element differed by 0.01 e in the median, and by about 0.3 e at most, in perchlorates, where our DFT code's match a calculation with all the electrons."}, "notes": ["Sites are numbered by element in the order of the structure's list, and are given only where an element's atoms differ by 0.05 e or more.", "A Bader charge is not an oxidation state: in a salt it's usually smaller, and in an alloy it also counts how the atoms share the space.", "Our own script averages the atoms' charges, and gives any maximum of the density on a bond between two like atoms of a non-metal or metalloid to those atoms.", "Electrons between the atoms, as in an electride, count as an atom's unless the density has a maximum there.", "The values leave out spin–orbit coupling."], "values": {"mean_charges_e": {"Sc": 1.4, "Ir": -1.36, "In": -0.01}, "charges_of_unlike_sites_e": {"In1": -0.52, "In2": 0.12}, "mean_basin_volumes_Å3": {"Sc": 13.1, "Ir": 24.4, "In": 23.2}}, "structure": {"cell": {"a": 4.589, "c": 7.289}, "sites": [["Sc", "1a", 0, 0, 0], ["Ir", "1b", 0, 0, 0.5], ["In", "1c", 0.5, 0.5, 0], ["In", "4i", 0, 0.5, 0.2945]], "relaxed_in": "r²SCAN", "starting_structure": "a calculated one from the Alexandria database"}, "ground_state": {"method": "r²SCAN", "program": "our DFT code", "energy_above_hull_meV_per_atom": 0, "magnetic_order": "none"}, "run_times": {"this_property": ["Our DFT code, r²SCAN single point with Bader charges (7 atoms, 576 k-points): 18 s on 4 vCPUs (AMD EPYC)."]}}